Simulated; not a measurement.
{"formula": "C10H8N2O4", "space_group": "P2_1", "property": "effective masses", "method": {"name": "r²SCAN+rVV10 without spin–orbit coupling or phonons, as the bare bands' conductivity masses, averaged over each edge's carriers at 300 K", "program": "The DFT code and BoltzTraP2 26.3.1"}, "notes": ["A carrier's mass is the harmonic mean over directions.", "The distance to the next band is the least at one k-point, among the states within 0.1 eV of the edge.", "A density-of-states mass gives the effective density of states at 300 K, and can lie under the conductivity mass where a band isn't parabolic.", "Coordinates of k are in the reciprocal axes of the conventional cell.", "The remaining notes are on the crystal's structure and ground state.", "In a crystal of molecules, the gap in r²SCAN+rVV10 was typically 35 to 45% narrower than by G₀W₀ in our tests."], "caution": "Some of these results are doubtful; see the notes after them.", "values": {"electron_mass_mₑ": 12, "electron_masses_by_direction_mₑ": {"along b": 8.2, "at 2° from a": 9.6, "at 2° from the normal to the ab plane": 46}, "electron_density_of_states_mass_mₑ": 11, "effective_density_of_conduction_states_at_300_K_per_cm3": 9.3e+20, "conduction_bottom_at": "near k = (0.21, 0, 0.32)", "distance_to_the_next_conduction_band_eV": 0.0, "hole_mass_mₑ": 12, "hole_masses_by_direction_mₑ": {"at 9° from a": 8.7, "along b": 11, "at 9° from the normal to the ab plane": 25}, "hole_density_of_states_mass_mₑ": 10, "effective_density_of_valence_states_at_300_K_per_cm3": 8.5e+20, "valence_top_at": "near k = (0.02, 0.01, −0.3)", "distance_to_the_next_valence_band_eV": 0.0}, "structure": {"cell": {"a": 6.591, "b": 6.891, "c": 10.308, "beta": 108.18}, "sites": [["C", "2a", 0.0131, 0, 0.4783], ["C", "2a", 0.0204, 0.9591, 0.3479], ["C", "2a", 0.0783, 0.7476, 0.0997], ["C", "2a", 0.1566, 0.7277, 0.978], ["C", "2a", 0.1944, 0.9854, 0.5911], ["C", "2a", 0.212, 0.9007, 0.3295], ["C", "2a", 0.3678, 0.8367, 0.0156], ["C", "2a", 0.3824, 0.9255, 0.5692], ["C", "2a", 0.3932, 0.9266, 0.1522], ["C", "2a", 0.3953, 0.8813, 0.4407], ["H", "2a", 0.036, 0.7877, 0.8885], ["H", "2a", 0.1223, 0.4751, 0.7385], ["H", "2a", 0.1361, 0.5461, 0.5084], ["H", "2a", 0.1737, 0.5734, 0.9604], ["H", "2a", 0.1904, 0.0204, 0.6927], ["H", "2a", 0.3717, 0.9496, 0.9429], ["H", "2a", 0.4544, 0.3364, 0.5711], ["H", "2a", 0.5056, 0.7431, 0.0259], ["O", "2a", 0.0821, 0.1792, 0.885], ["O", "2a", 0.261, 0.3483, 0.3349], ["O", "2a", 0.4266, 0.4745, 0.2044], ["O", "2a", 0.4673, 0.5353, 0.7832], ["N", "2a", 0.2242, 0.8629, 0.1972], ["N", "2a", 0.4218, 0.4142, 0.3154]], "relaxed_in": "r²SCAN+rVV10", "starting_structure": "a measured one from the Crystallography Open Database"}, "ground_state": {"method": "r²SCAN+rVV10", "program": "dft", "energy_above_hull_meV_per_atom": 338, "magnetic_order": "none"}, "notes_on_the_results": {"notes": ["HSE06 puts the valence top at Γ, so the holes' masses may differ from these."], "on_the_method": {"known_error": "We have no test on crystals of molecules or on bands as narrow as its electrons' and holes', whose masses depend strongly on the functional, and whose real carriers often hop as small polarons."}}, "run_times": {"this_property": ["r²SCAN+rVV10 single point with band energies, 6 runs (48 atoms, 24 k-points): from 10 s (bands at 2 k-points) to 59 s (bands at 320 k-points) on 16 vCPUs (AMD EPYC), summing to 3.5 min.", "BoltzTraP2, band interpolation and Boltzmann transport (48 atoms, 7 bands, 427 irreducible k-points): 4 s on 4 vCPUs (AMD EPYC).", "Together these used 55 vCPU-minutes."]}}